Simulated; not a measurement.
{"formula": "WSe2", "space_group": "P-6m2", "property": "infrared spectrum", "method": {"name": "r²SCAN+rVV10, from the harmonic vibrations at Γ and the Born charges, with the response to a field in r²SCAN", "program": "dft", "known_error": "In our tests of r²SCAN on 200 measured infrared and Raman lines of 41 crystals, half of the frequencies were within 1.6% and nine in ten within 7%, soft ones worst, but no intensity was compared with a measurement."}, "notes": ["Only a few kinds of bond are examined in naming a mode's motion, so it may also stretch others.", "The lines are at their harmonic, transverse frequencies. Stability away from Γ wasn't calculated. Intensities are areas, averaged over directions and for a mole of the formula as it's written. A relative one has the largest as 100, and is null where symmetry forbids the line. Brackets give the direction of the field that is absorbed. Only the main shares of the kinetic energy are given.", "The values leave out spin–orbit coupling.", "The remaining notes are on the crystal's structure and ground state.", "The gap in r²SCAN+rVV10 is typically 20 to 30% too narrow, by our tests.", "With spin–orbit coupling a gap in r²SCAN+rVV10 is usually too narrow, so it needn't be nearer the real one than the gap without."], "caution": "Some of these results are doubtful; see the notes after them.", "structure": {"cell": {"a": 3.297, "c": 7.185}, "sites": [["W", "1a", 0, 0, 0], ["Se", "2h", "1/3", "2/3", 0.2319]], "relaxed_in": "r²SCAN+rVV10", "starting_structure": "a calculated one from the Alexandria database"}, "values": {"infrared_active_lines": 2, "strongest_line_cm-1": 248, "its_intensity_km_per_mol": 25.1, "total_intensity_km_per_mol": 26.6, "highest_polar_longitudinal_frequency_cm-1": 309, "lines": [{"frequency_cm-1": 174, "symmetry": "E″", "relative_intensity": null, "raman_active": true, "kinetic_energy": "Se 100%"}, {"frequency_cm-1": 248, "symmetry": "E′ (⊥ c)", "relative_intensity": 100, "raman_active": true, "kinetic_energy": "Se 54%, W 46%"}, {"frequency_cm-1": 253, "symmetry": "A1′", "relative_intensity": null, "raman_active": true, "kinetic_energy": "Se 100%"}, {"frequency_cm-1": 309, "symmetry": "A2″ (∥ c)", "relative_intensity": 6, "raman_active": false, "kinetic_energy": "Se 54%, W 46%", "motion": "stretches W–Se"}]}, "ground_state": {"method": "r²SCAN+rVV10", "program": "dft", "energy_above_hull_meV_per_atom": 27, "magnetic_order": "none"}, "notes_on_the_results": {"notes": ["By symmetry, the optical modes are A1′ + E″, seen in Raman spectra alone; A2″, seen in infrared spectra alone; and E′, seen in both Raman and infrared spectra.", "The Born charges, as means over directions and each element's atoms, are −0.82 for W and 0.41 for Se. A line's dipole needn't follow from the mean Born charges, since their principal values run from −1.05 to −0.36 for W.", "In this method a strain lowers the structure's energy, so it is mechanically unstable, and these values are for it undistorted.", "The remaining notes are on the crystal's structure and ground state.", "The crystal lies 27 meV per atom above another structure of this formula, a measured one (COD 9012193) in space group P6_3/mmc."]}, "run_times": {"this_property": ["r²SCAN+rVV10 finite-difference Γ-point phonons with their ground state (3 atoms, 256 k-points): 43 s on 4 vCPUs (Intel Xeon).", "r²SCAN DFPT permittivity and Born charges with their ground state (3 atoms, 256 k-points, 605-point k-mesh for the density and further k-points of its own for the field's response): 34 s on 4 vCPUs (AMD EPYC).", "Together these used 5.1 vCPU-minutes."]}}